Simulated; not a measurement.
{"formula": "Co2SbBr8", "space_group": "C2/m", "property": "effective masses", "method": {"name": "r²SCAN+U+rVV10 without spin–orbit coupling or phonons, as the bare bands' conductivity masses, averaged over each edge's carriers at 300 K", "program": "The DFT code and BoltzTraP2 26.3.1"}, "notes": ["A carrier's mass is the harmonic mean over directions.", "The distance to the next band is the least at one k-point, among the states within 0.1 eV of the edge.", "The moments are held in their order, which a real crystal may have lost at 300 K. Another order, even of nearly the same energy, can halve or double a heavy mass.", "These masses can depend strongly on the U, and with the same U two codes differed by a quarter in one of our tests. Real carriers in such a crystal may hop as small polarons, which are left out.", "The remaining notes are on the crystal's structure and ground state.", "In our tests on five chlorides and bromides, the gap in r²SCAN with a U was up to 1.5 eV too narrow.", "r²SCAN+U+rVV10 can choose the wrong magnetic order, or give one to a crystal that really has none."], "caution": "Some of these results are doubtful; see the notes after them.", "values": {"electron_mass_mₑ": 5.5, "electron_masses_by_direction_mₑ": {"at 5° from a": 3.2, "along b": 5.7, "at 5° from the normal to the ab plane": 16}, "electron_density_of_states_mass_mₑ": 4.4, "effective_density_of_conduction_states_at_300_K_per_cm3": 2.3e+20, "distance_to_the_next_conduction_band_of_its_spin_eV": 1.84, "hole_mass_mₑ": 5.0, "hole_masses_by_direction_mₑ": {"at 7° from [10−1]": 3.1, "along b": 5.2, "at 32° from [101]": 11}, "hole_density_of_states_mass_mₑ": 5.9, "effective_density_of_valence_states_at_300_K_per_cm3": 3.6e+20, "distance_to_the_next_valence_band_of_its_spin_eV": 0.13}, "structure": {"cell": {"a": 13.662, "b": 7.642, "c": 6.451, "beta": 90.64}, "sites": [["Co", "4i", 0.1719, 0, 0.5883], ["Sb", "2a", 0, 0, 0], ["Br", "4i", 0.1753, 0, 0.2126], ["Br", "4i", 0.3368, 0, 0.6804], ["Br", "8j", 0.0787, 0.242, 0.7408]], "relaxed_in": "r²SCAN+U+rVV10 (U = 2.3 eV on Co)", "starting_structure": "a calculated one from the Alexandria database"}, "ground_state": {"method": "r²SCAN+U+rVV10", "program": "dft", "energy_above_hull_meV_per_atom": 95, "magnetic_order": "antiferromagnetic"}, "notes_on_the_results": {"notes": ["The gap of these bands, 0.18 eV, is well under HSE06's, 0.51, but HSE06 can overstate the gaps of such compounds, so either may be the nearer.", "The real crystal may be a metal, without these band edges.", "The magnetic cell is twice as large as the crystal's primitive cell. That folds the bands, so the next band can be the same one, brought from another wavevector.", "The remaining notes are on the crystal's structure and ground state.", "The crystal's relaxation moved far from the starting structure."], "on_the_method": {"known_error": "We have no test on magnets or on bands as narrow as its electrons' and holes', whose masses depend strongly on the functional and the U, and whose real carriers often hop as small polarons."}}, "run_times": {"this_property": ["r²SCAN+U+rVV10 single point with band energies, 6 runs (22 atoms, 128 k-points, spin-polarised): from 15 s (bands at 1 k-point) to 2.8 min (bands at 320 k-points) on 16 vCPUs, summing to 7.4 min.", "BoltzTraP2, band interpolation and Boltzmann transport (22 atoms, 12 bands, 359 irreducible k-points): 6 s on 4 vCPUs (AMD EPYC).", "Together these used 2.0 vCPU-hours."]}}